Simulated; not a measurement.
{"formula": "MnSbSe", "space_group": "P2_1/c", "property": "relaxed structure and formation energy", "method": {"name": "r²SCAN", "program": "dft", "known_error": "On magnetic metals in our tests, it missed measured formation enthalpies by 0.08 eV per atom and volumes by 2% on average. Its competing phases and elements may have used any of our builds. Put on one zero, their energies agreed within 0.13 meV per atom in nine of ten, but about one magnetic run in fifty ended in another state."}, "notes": ["A learned potential took the relaxation's first steps, and DFT finished it. No distortion of lower symmetry was looked for, except any that an order of spins or orbitals brings, so the crystal may be unstable against one.", "The values with spin–orbit coupling rest on a further run, with no atom moved and the spins started along c. All the others leave it out.", "The hull is built from a list of measured and predicted phases of these elements, in the same method. Most of those were relaxed by a learned potential and then loosely by DFT, which in a few left the potential's cell as it was.", "In our tests the cohesive energies of 22 transition metals missed by 0.4 eV per atom on average, and a compound carries its elements' errors in proportion.", "The states at the Fermi level are averaged over about 0.1 eV.", "r²SCAN can give a metal moments that are too large, or that the real one lacks, and can choose the wrong order.", "r²SCAN's large moments on Mn made several metals' volumes over 5% too large in our tests."], "structure": {"cell": {"a": 6.725, "b": 6.619, "c": 6.682, "beta": 105.33}, "sites": [["Mn", "4e", 0.2258, 0.0139, 0.2374], ["Sb", "4e", 0.3544, 0.6257, 0.1493], ["Se", "4e", 0.1536, 0.1175, 0.8442]], "relaxed_in": "r²SCAN", "before_relaxation": {"source": "a calculated one from the Alexandria database", "space_group": "P2_1/c", "cell": {"a": 6.367, "b": 6.235, "c": 6.365, "beta": 114.54}, "sites": [["Mn", "4e", 0.203, 0.0081, 0.1967], ["Sb", "4e", 0.3604, 0.64, 0.1264], ["Se", "4e", 0.1469, 0.1399, 0.8306]]}}, "values": {"formation_energy_eV_per_atom": -0.411, "energy_above_hull_meV_per_atom": 216, "cohesive_energy_eV_per_atom": 3.18, "band_gap_eV": 0.0, "states_at_fermi_level_per_eV_per_atom": 0.24, "unenhanced_sommerfeld_coefficient_mJ_per_K2_per_mol_of_atoms": 0.56, "density_g_per_cm3": 5.92, "volume_Å3_per_atom": 23.9, "magnetic_order": "ferromagnetic", "kind_of_order_is_decided_in_this_method": true, "net_moment_μB_per_formula_unit": 4.0, "formation_energy_with_spin_orbit_eV_per_atom": -0.41, "band_gap_with_spin_orbit_eV": 0.0, "states_at_fermi_level_with_spin_orbit_per_eV_per_atom": 0.25, "dimensions_of_bonding": 3, "is_polar": false, "nearest_neighbours_Å": {"Mn–Se": 2.61, "Sb–Se": 2.65}, "neighbours": {"Mn": "3 Se (1 at 2.61, 1 at 2.62 and 1 at 2.63 Å) and 3 Sb (1 at 2.81 and 2 at 2.82 Å)", "Sb": "1 Se at 2.65 Å and 3 Mn (1 at 2.81 and 2 at 2.82 Å) [1 more Se at 3.71 Å]", "Se": "3 Mn (1 at 2.61, 1 at 2.62 and 1 at 2.63 Å) and 1 Sb at 2.65 Å [SeMn₃Sb tetrahedron, angles 92 to 121°]"}, "shortest_distances_of_other_pairs_Å": {"Sb–Sb": 3.56, "Mn–Mn": 3.77}, "lowest_mixture_of_other_formulas": [{"formula": "MnSe", "space_group": "F-43m", "share_of_atoms": 0.667, "formation_energy_eV_per_atom": -0.94, "structure_is_from": "the Materials Project"}, {"formula": "Sb", "share_of_atoms": 0.333}], "energy_above_that_mixture_meV_per_atom": 216}, "notes_on_the_results": {"notes": ["Through its 3 Se, Mn shares an edge with 1 Mn, and corners with 4 Mn (Mn–Se–Mn 120 to 121°). That count leaves out Sb.", "The formation energy is relative to antiferromagnetic δ-Mn (lower in r²SCAN than its usual form), rhombohedral Sb and trigonal Se.", "The MnSe in the mixture lies 40 meV per atom below its usual form, which is in space group Fm-3m (COD 1541251).", "Another structure of this formula, one built by analogy with a form of NiSbSe, in space group P2_13, lies 2 meV per atom below the crystal, which counts as a tie, and its volume is about 2% smaller.", "Its electrons could fill whole bands, but these overlap the next by at least 1.27 eV."]}, "run_times": {"relaxation_and_ground_state": ["The learned potential PET-OMat, first guess at the structure, which DFT may not use (12 atoms): 9 s on 4 vCPUs (AMD EPYC).", "r²SCAN single point (12 atoms, 48 k-points, spin-polarised): 17 s on 4 vCPUs (AMD EPYC).", "r²SCAN single point, 26 runs (spin-polarised): from 7 s (12 atoms, 144 k-points, light settings) to 28 s (24 atoms, 75 k-points, light settings) on 16 vCPUs, summing to 6.6 min.", "r²SCAN relaxation, 4 runs (spin-polarised): from 28 s (12 atoms, 144 k-points, 5 steps) to 52 s (24 atoms, 72 k-points, 7 steps) on 16 vCPUs (AMD EPYC), summing to 2.5 min.", "r²SCAN single point with band energies, 5 runs (12 atoms, 288 k-points, spin-polarised): from 17 s (bands at 23 k-points) to 39 s (bands at 240 k-points) on 16 vCPUs (AMD EPYC), summing to 2.3 min.", "r²SCAN single point with density of states (12 atoms, 72 k-points, 576-point k-mesh for the density of states, spin-polarised): 20 s on 16 vCPUs (AMD EPYC).", "r²SCAN+SOC single point with density of states (12 atoms, 72 k-points, 576-point k-mesh for the density of states): 2.8 min on 16 vCPUs (Intel Xeon).", "Together these used 3.9 vCPU-hours."]}}